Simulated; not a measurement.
{"formula": "Ba3PtSn3", "space_group": "C2/m", "property": "relaxed structure and formation energy", "method": {"name": "r²SCAN", "program": "dft", "known_error": "On alloys and other crystals with few anions or none in our tests, it missed measured formation enthalpies by 0.05 eV per atom and volumes by 1.5% on average. Its competing phases and elements may have used any of our builds. Put on one zero, their energies agreed within 0.13 meV per atom in nine of ten, but about one magnetic run in fifty ended in another state."}, "notes": ["A learned potential took the relaxation's first steps, and DFT finished it. No distortion of lower symmetry was looked for, except any that an order of spins or orbitals brings, so the crystal may be unstable against one.", "The values with spin–orbit coupling rest on a further run, with no atom moved. All the others leave it out.", "The hull is built from a list of measured and predicted phases of these elements, in the same method. Most of those were relaxed by a learned potential and then loosely by DFT, which in a few left the potential's cell as it was.", "In our tests the cohesive energies of 22 transition metals missed by 0.4 eV per atom on average, and a compound carries its elements' errors in proportion.", "The states at the Fermi level are averaged over about 0.1 eV.", "A label such as Ba1 counts that element's sites, in the structure's order.", "The formation energy is relative to bcc Ba, fcc Pt and grey Sn.", "Our list of phases has no other structure of this formula, so none was compared.", "r²SCAN puts grey tin, the reference for Sn, about 0.1 eV per atom too far below white tin, the metal (against the real difference in Mehl et al., arXiv:2010.07168). So a metal's formation energy can be about 0.1 eV too high for each Sn atom, as our fit to measured intermetallics also finds, with a wide scatter. That changes its energy above the hull only where elemental Sn is a competing phase."], "structure": {"cell": {"a": 12.485, "b": 4.934, "c": 16.534, "beta": 108.25}, "sites": [["Ba", "4i", 0.0086, 0, 0.387], ["Ba", "4i", 0.1049, 0, 0.9197], ["Ba", "4i", 0.2388, 0, 0.2347], ["Pt", "4i", 0.2803, 0, 0.6132], ["Sn", "4i", 0.3077, 0, 0.4572], ["Sn", "4i", 0.3979, 0, 0.923], ["Sn", "4i", 0.4595, 0, 0.7613]], "relaxed_in": "r²SCAN", "before_relaxation": {"source": "a calculated one from the Alexandria database", "space_group": "C2/m", "cell": {"a": 12.68, "b": 4.952, "c": 16.54, "beta": 109.53}, "sites": [["Ba", "4i", 0.0178, 0, 0.388], ["Ba", "4i", 0.1029, 0, 0.9189], ["Ba", "4i", 0.2435, 0, 0.2356], ["Pt", "4i", 0.2673, 0, 0.6103], ["Sn", "4i", 0.3184, 0, 0.4597], ["Sn", "4i", 0.3956, 0, 0.9224], ["Sn", "4i", 0.4547, 0, 0.759]]}}, "values": {"formation_energy_eV_per_atom": -0.817, "energy_above_hull_meV_per_atom": 79, "cohesive_energy_eV_per_atom": 3.9, "band_gap_eV": 0.0, "states_at_fermi_level_per_eV_per_atom": 0.51, "unenhanced_sommerfeld_coefficient_mJ_per_K2_per_mol_of_atoms": 1.19, "density_g_per_cm3": 6.61, "volume_Å3_per_atom": 34.54, "magnetic_order": "none", "formation_energy_with_spin_orbit_eV_per_atom": -0.81, "band_gap_with_spin_orbit_eV": 0.0, "states_at_fermi_level_with_spin_orbit_per_eV_per_atom": 0.51, "dimensions_of_bonding": 3, "is_polar": false, "nearest_neighbours_Å": {"Pt–Sn": 2.71, "Sn–Sn": 2.99, "Ba–Sn": 3.51}, "neighbours": {"Ba1": "7 Sn at 3.55 to 3.94 Å, 3 Pt at 3.61 Å and 4 Ba (1 at 3.81, 2 at 4.30 and 1 at 4.37 Å) [1 more Pt at 4.19 Å]", "Ba2": "7 Sn (4 at 3.59 and 3 at 3.64 Å) and 6 Ba at 4.25 to 4.50 Å", "Ba3": "6 Sn (3 at 3.51, 2 at 3.61 and 1 at 3.75 Å), 2 Pt at 3.58 Å and 6 Ba at 4.25 to 4.42 Å", "Pt": "4 Sn (1 at 2.71, 1 at 2.75 and 2 at 2.80 Å) and 5 Ba (2 at 3.58 and 3 at 3.61 Å)", "Sn1": "3 Pt (1 at 2.71 and 2 at 2.80 Å), 2 Sn at 3.38 Å and 6 Ba at 3.51 to 3.94 Å", "Sn2": "2 Sn at 2.99 and 3.00 Å (112° apart) and 7 Ba (4 at 3.59, 2 at 3.61 and 1 at 3.64 Å)", "Sn3": "1 Pt at 2.75 Å, 1 Sn at 3.00 Å (Pt–Sn–Sn 115°) and 7 Ba at 3.51 to 3.75 Å"}, "lowest_mixture_of_other_formulas": [{"formula": "BaSn", "space_group": "Cmcm", "share_of_atoms": 0.571, "formation_energy_eV_per_atom": -0.846, "structure_is_from": "the Materials Project"}, {"formula": "BaPtSn", "space_group": "P2_13", "share_of_atoms": 0.429, "formation_energy_eV_per_atom": -0.963, "structure_is_by_analogy": true}], "energy_above_that_mixture_meV_per_atom": 79}, "notes_on_the_results": {"notes": ["No moments survive from a start with parallel spins."]}, "run_times": {"relaxation_and_ground_state": ["The learned potential PET-MAD, first guess at the structure, which DFT may not use (14 atoms): 14 s on 4 vCPUs (Intel Xeon).", "r²SCAN single point, 2 runs (14 atoms): 19 s (80 k-points, light settings) and 33 s (25 k-points, spin-polarised) on 4 vCPUs (AMD EPYC).", "r²SCAN single point, 2 runs (14 atoms): 12 s (80 k-points, spin-polarised, light settings) and 13 s (200 k-points) on 16 vCPUs (AMD EPYC).", "r²SCAN relaxation (14 atoms, 108 k-points, 8 steps): 21 s on 16 vCPUs (AMD EPYC).", "r²SCAN single point with band energies (14 atoms, 120 k-points, bands at 144 k-points): 31 s on 16 vCPUs (AMD EPYC).", "r²SCAN single point with density of states (14 atoms, 54 k-points, 432-point k-mesh for the density of states): 17 s on 16 vCPUs (AMD EPYC).", "r²SCAN+SOC single point with density of states (14 atoms, 54 k-points, 432-point k-mesh for the density of states): 59 s on 16 vCPUs (AMD EPYC).", "Together these used 45 vCPU-minutes."]}}